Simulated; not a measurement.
{"material": "amorphous SiO₂/largely crystalline HfO₂ with an oxide layer of 75% Y and 25% Mo", "family": "dipole layers between amorphous silica and largely crystalline hafnia", "design": {"dopant": "Y", "codopant": "Mo", "share": 25}, "added_cations_1e14_per_cm2": {"Mo": 1.81, "Y": 5.44}, "method": "Learned potentials made this structure. NEP89 quenched the two films, and PET-MAD relaxed them, and then, with every mass set to 25 u, melted the middle of the stack at 5000 K, held it at 3200 K for 4.5 ps, cooled it to 1400 K in 9 ps and then to 100 K, and relaxed it. r²SCAN at 500 eV (PAW, Γ point, dipole correction) then relaxed it for up to 12 steps, towards 0.12 eV/Å. Atoms tagged 0 stayed where the potentials put them, and those tagged 2 moved as one body. The undoped stacks' and crystalline oxides' values were calculated beforehand in the DFT code, with the same PAW files. A threshold shift is the vacuum step of a blank, which is the same stack with a layer of HfO₂, less this stack's.", "check_against_measurements": "This method missed its check: for six elements, differences between mean shifts were 0.32 V off, where 0.25 was allowed and predicting no change gives 0.44. That supports a large change's direction, and not its size. The other quantities are unchecked. No measured shift was compared for Mo. Measured with Y alone, in other stacks: −0.14 V for 0.1 nm of its oxide, and −0.22 V for 0.7 nm (Zheng et al., IEEE Transactions on Electron Devices, 2022).", "limits": "There is no silicon channel, gate metal or fixed charge, and the layer was put at the interface by hand. The potentials have no explicit long-range electrostatics. PET-MAD's energies favour large dipoles more than r²SCAN's do, so it probably exaggerates differences between layers. The slab's free faces can set its gap. The melt's height is fixed by an assumed volume for each oxide, which the added thickness mostly repeats.", "note": "This is one small glass. Its step scatters from glass to glass by 0.6 to 1.2 V, depending on the layer, so only the mean of many is a prediction. A state's shares are as the DFT code divides it among the atoms, and another division would give other shares.", "zero_of_the_shifts": "The blank only adds HfO₂ to HfO₂, which should shift nothing, yet its vacuum step lies 0.26 ± 0.05 V from that of the stack with no layer, for an unknown cause. So the zero of these shifts is unsure by about that much, and those from the blank were mostly more negative than the measured ones.", "threshold_shift_of_all_cells_V": {"mean": -0.419, "standard_error": 0.08, "cells": 128, "mean_from_the_stack_with_no_layer": -0.154}, "r2SCAN": {"vacuum_step_hafnia_less_silica_eV": -1.904, "slab_gap_eV": 3.167, "highest_filled_state_shares": {"Si": 0.03, "O": 0.95, "Hf": 0.0, "Mo": 0.0, "Y": 0.02}, "lowest_empty_state_shares": {"Si": 0.0, "O": 0.4, "Hf": 0.04, "Mo": 0.54, "Y": 0.02}, "threshold_shift_V": 0.364, "largest_force_left_eV_per_angstrom": 0.111, "dopants": {"Mo": {"effective_coordination_number": 3.66, "oxygen_bond_angstrom": 1.767, "share_of_its_oxygens_on_Si": 0.0, "share_of_its_oxygens_on_Hf": 0.5}, "Y": {"effective_coordination_number": 5.25, "oxygen_bond_angstrom": 2.275, "share_of_its_oxygens_on_Si": 0.33, "share_of_its_oxygens_on_Hf": 0.54}}, "Si_O_Si_bridges": 43, "oxygens_on_one_Si": 10, "O_O_bonds": 0}, "structure_from_the_learned_potentials": {"cell_angstrom": [10.5, 10.5, 30.0], "elements": "Si O Si O O O O Si Si Si O Si Si O O O O O Si O O O Si Si O O Si O O Si Si O Si O O O O O Si O O Si O O O O O Si Si O O O O Si Si O O O O O O Si Si O O O O Si O Si O O O Hf Hf O Hf Hf O Hf Hf O O O O O O O O O Hf Hf Hf O O O O O O O Hf Hf Hf Hf O O O O Hf O O O Hf O O Hf O O O O O Hf O O O O O Hf O O O O Hf O Hf Hf Hf Hf O O O O O Hf Mo Y O Mo O O O O Y O O Y O Y O O Y O O O O O Y", "tags": "11111001000011011001110101010110000100111000010100101100000111001011101122211121121121111122211112121112121211111212221211212212111211111211122111111111111111111111111", "positions_angstrom": [[6.329, 7.015, 9.662], [8.966, 5.838, 10.657], [2.247, 5.975, 11.941], [3.229, 2.505, 11.537], [7.258, 0.359, 9.969], [4.228, 0.771, 6.096], [3.615, 0.023, 8.451], [10.373, 6.436, 10.24], [8.544, 1.323, 6.212], [1.654, 8.799, 6.717], [7.317, 7.693, 6.194], [6.32, 3.353, 6.249], [5.468, 9.022, 17.767], [7.541, 3.849, 9.699], [10.498, 6.438, 8.638], [6.48, 5.972, 10.902], [10.021, 8.229, 13.151], [3.289, 8.769, 6.547], [4.272, 9.977, 7.066], [6.562, 8.485, 10.264], [0.539, 2.285, 11.477], [4.638, 9.51, 16.516], [1.027, 1.058, 5.928], [6.096, 3.321, 9.212], [3.034, 5.487, 8.113], [5.567, 2.357, 10.367], [7.544, 6.204, 6.836], [0.063, 7.986, 10.624], [8.376, 9.32, 8.077], [4.689, 1.665, 11.493], [7.716, 4.893, 10.965], [3.107, 3.1, 7.223], [0.102, 6.146, 7.058], [7.594, 2.522, 5.664], [7.888, 10.376, 5.797], [9.239, 0.828, 12.641], [9.104, 5.886, 6.529], [1.35, 9.315, 8.258], [1.859, 2.507, 10.541], [9.8, 0.335, 10.011], [0.933, 5.536, 11.07], [2.081, 4.222, 7.758], [1.308, 1.248, 7.533], [0.946, 4.78, 6.75], [2.177, 1.953, 5.15], [2.544, 4.975, 13.151], [8.712, 1.345, 7.857], [6.37, 9.919, 10.995], [7.343, 9.203, 6.797], [6.665, 4.953, 6.256], [5.475, 1.865, 19.91], [1.139, 9.95, 5.67], [4.843, 0.081, 11.143], [4.015, 5.714, 9.358], [8.544, 0.18, 8.981], [5.803, 9.532, 7.188], [6.145, 2.661, 7.727], [0.892, 7.412, 6.408], [7.179, 6.339, 8.415], [7.799, 4.079, 12.325], [1.712, 3.544, 9.289], [10.39, 0.742, 11.496], [2.012, 0.276, 8.645], [4.918, 3.121, 5.412], [3.438, 5.787, 10.846], [10.025, 1.533, 5.568], [1.979, 0.975, 10.039], [0.657, 8.456, 12.072], [5.019, 4.486, 9.164], [3.613, 2.255, 5.922], [4.812, 7.088, 9.098], [7.247, 5.902, 17.099], [1.989, 9.706, 23.002], [8.995, 8.035, 24.132], [0.256, 5.598, 22.523], [2.122, 7.494, 18.483], [8.936, 2.684, 21.933], [7.372, 0.393, 19.662], [9.004, 4.608, 23.029], [8.152, 7.6, 16.659], [1.888, 8.053, 20.389], [7.245, 6.79, 24.26], [2.001, 7.552, 12.331], [7.17, 1.112, 21.722], [5.493, 1.642, 23.706], [0.679, 0.495, 16.495], [7.435, 8.95, 20.374], [3.636, 9.111, 20.754], [7.566, 0.775, 15.037], [6.99, 6.402, 20.501], [3.736, 0.307, 23.539], [7.237, 0.306, 23.55], [5.492, 8.043, 24.125], [1.809, 10.144, 19.095], [2.058, 1.986, 20.071], [0.036, 8.869, 20.431], [3.763, 1.197, 21.745], [3.747, 9.229, 24.842], [5.122, 7.578, 18.53], [8.995, 1.638, 23.722], [0.245, 0.967, 19.662], [2.152, 1.722, 16.54], [3.622, 5.986, 18.44], [3.756, 5.601, 22.522], [3.814, 6.435, 20.501], [1.994, 1.642, 23.704], [9.018, 5.263, 19.57], [1.984, 7.136, 22.325], [7.168, 5.024, 18.791], [3.767, 3.724, 21.512], [10.271, 5.028, 17.135], [6.906, 7.603, 14.942], [2.053, 2.727, 21.953], [5.506, 4.615, 23.019], [5.269, 2.603, 15.861], [0.234, 0.304, 23.549], [5.486, 7.135, 22.319], [3.745, 6.788, 24.262], [8.858, 1.816, 20.095], [0.241, 9.224, 24.85], [7.232, 3.726, 21.416], [3.581, 0.565, 19.774], [7.235, 9.228, 24.85], [1.732, 3.546, 15.597], [2.005, 4.612, 23.02], [0.246, 6.784, 24.269], [5.15, 4.495, 18.6], [7.26, 5.599, 22.522], [0.246, 3.715, 21.252], [6.81, 0.962, 17.792], [9.324, 10.486, 18.491], [5.494, 9.708, 22.99], [5.548, 2.582, 17.828], [0.489, 6.287, 20.564], [0.31, 4.4, 19.145], [5.46, 8.067, 20.502], [5.497, 2.686, 21.875], [1.991, 8.038, 24.13], [3.144, 1.354, 14.92], [2.164, 4.694, 18.619], [0.235, 1.209, 21.74], [8.998, 7.132, 22.324], [8.989, 9.702, 23.004], [9.081, 7.442, 20.215], [0.046, 4.331, 15.535], [5.256, 0.548, 15.039], [0.933, 10.07, 11.954], [5.254, 6.664, 14.959], [9.285, 3.073, 15.161], [9.524, 8.745, 15.822], [7.041, 8.936, 17.478], [4.316, 7.648, 13.969], [3.744, 3.46, 14.022], [6.861, 9.901, 12.523], [3.66, 1.516, 17.893], [8.757, 1.513, 16.885], [0.184, 2.53, 18.264], [0.447, 9.016, 17.498], [7.521, 3.296, 17.928], [4.235, 6.299, 16.435], [8.5, 9.415, 13.877], [5.355, 5.084, 14.185], [5.344, 9.91, 19.176], [10.398, 5.61, 14.467], [5.299, 1.976, 13.003], [9.403, 7.583, 18.252], [7.795, 2.274, 13.371]]}, "structure_after_r2SCAN": {"cell_angstrom": [10.5, 10.5, 30.0], "elements": "Si O Si O O O O Si Si Si O Si Si O O O O O Si O O O Si Si O O Si O O Si Si O Si O O O O O Si O O Si O O O O O Si Si O O O O Si Si O O O O O O Si Si O O O O Si O Si O O O Hf Hf O Hf Hf O Hf Hf O O O O O O O O O Hf Hf Hf O O O O O O O Hf Hf Hf Hf O O O O Hf O O O Hf O O Hf O O O O O Hf O O O O O Hf O O O O Hf O Hf Hf Hf Hf O O O O O Hf Mo Y O Mo O O O O Y O O Y O Y O O Y O O O O O Y", "tags": "11111001000011011001110101010110000100111000010100101100000111001011101122211121121121111122211112121112121211111212221211212212111211111211122111111111111111111111111", "positions_angstrom": [[6.322, 7.043, 9.644], [8.949, 5.85, 10.687], [2.203, 6.06, 11.91], [3.158, 2.599, 11.415], [7.167, 0.408, 9.818], [4.228, 0.771, 6.096], [3.615, 0.023, 8.451], [10.337, 6.463, 10.229], [8.544, 1.323, 6.212], [1.654, 8.799, 6.717], [7.317, 7.693, 6.194], [6.32, 3.353, 6.249], [4.957, 9.061, 17.63], [7.536, 3.896, 9.661], [10.498, 6.438, 8.638], [6.469, 6.015, 10.893], [9.896, 8.311, 13.106], [3.289, 8.769, 6.547], [4.272, 9.977, 7.066], [6.509, 8.524, 10.271], [0.47, 2.305, 11.446], [4.192, 9.503, 16.327], [1.027, 1.058, 5.928], [6.094, 3.336, 9.213], [3.034, 5.487, 8.113], [5.639, 2.41, 10.458], [7.544, 6.204, 6.836], [-0.012, 8.02, 10.607], [8.376, 9.32, 8.077], [4.569, 1.701, 11.409], [7.687, 4.913, 10.958], [3.107, 3.1, 7.223], [0.102, 6.146, 7.058], [7.594, 2.522, 5.664], [7.888, 10.376, 5.797], [9.198, 0.828, 12.659], [9.104, 5.886, 6.529], [1.35, 9.315, 8.258], [1.763, 2.529, 10.482], [9.738, 0.327, 10.057], [0.923, 5.577, 11.026], [2.081, 4.222, 7.758], [1.308, 1.248, 7.533], [0.946, 4.78, 6.75], [2.177, 1.953, 5.15], [2.448, 5.078, 13.138], [8.712, 1.345, 7.857], [6.256, 10.018, 10.845], [7.343, 9.203, 6.797], [6.665, 4.953, 6.256], [4.752, 1.952, 19.732], [1.139, 9.95, 5.67], [4.709, 0.138, 10.974], [4.004, 5.733, 9.36], [8.544, 0.18, 8.981], [5.803, 9.532, 7.188], [6.145, 2.661, 7.727], [0.892, 7.412, 6.408], [7.179, 6.339, 8.415], [7.694, 4.059, 12.294], [1.624, 3.559, 9.244], [10.346, 0.759, 11.525], [2.012, 0.276, 8.645], [4.918, 3.121, 5.412], [3.422, 5.88, 10.842], [10.025, 1.533, 5.568], [1.927, 0.987, 10.029], [0.567, 8.506, 12.054], [4.97, 4.461, 9.218], [3.613, 2.255, 5.922], [4.816, 7.09, 9.06], [6.542, 6.112, 16.803], [1.349, 9.695, 22.797], [8.355, 8.024, 23.927], [-0.384, 5.587, 22.319], [1.567, 7.59, 18.294], [8.312, 2.687, 21.741], [6.867, 0.323, 19.41], [8.365, 4.598, 22.825], [7.679, 7.744, 16.524], [1.294, 8.087, 20.231], [6.606, 6.779, 24.055], [1.908, 7.616, 12.316], [6.506, 1.043, 21.49], [4.854, 1.632, 23.502], [0.291, 0.593, 16.408], [6.86, 8.909, 20.197], [3.049, 9.14, 20.588], [7.197, 0.862, 14.897], [6.333, 6.367, 20.315], [3.096, 0.296, 23.334], [6.598, 0.296, 23.346], [4.853, 8.032, 23.921], [1.157, 10.161, 19.068], [1.472, 2.073, 19.833], [-0.572, 8.808, 20.386], [3.098, 1.212, 21.56], [3.108, 9.218, 24.637], [4.589, 7.613, 18.355], [8.356, 1.628, 23.518], [-0.347, 1.14, 19.438], [1.843, 1.678, 16.154], [3.017, 6.062, 18.195], [3.116, 5.59, 22.318], [3.184, 6.481, 20.289], [1.355, 1.632, 23.5], [8.37, 5.396, 19.24], [1.344, 7.125, 22.121], [6.504, 5.179, 18.503], [3.128, 3.735, 21.329], [9.8, 5.197, 16.826], [6.574, 7.786, 14.766], [1.41, 2.735, 21.755], [4.866, 4.604, 22.814], [4.606, 2.65, 15.782], [-0.405, 0.294, 23.344], [4.846, 7.124, 22.115], [3.106, 6.777, 24.058], [8.213, 1.821, 19.915], [-0.399, 9.214, 24.646], [6.604, 3.696, 21.252], [2.962, 0.59, 19.6], [6.595, 9.217, 24.646], [1.36, 3.525, 15.401], [1.365, 4.602, 22.816], [-0.394, 6.773, 24.064], [4.532, 4.576, 18.415], [6.621, 5.588, 22.317], [-0.411, 3.725, 21.032], [6.233, 1.057, 17.606], [8.767, 10.554, 18.306], [4.855, 9.697, 22.785], [4.935, 2.644, 17.751], [-0.103, 6.244, 20.354], [-0.302, 4.578, 18.887], [4.835, 8.082, 20.343], [4.857, 2.683, 21.685], [1.352, 8.027, 23.926], [2.81, 1.231, 14.562], [1.572, 4.776, 18.346], [-0.371, 1.233, 21.536], [8.359, 7.121, 22.119], [8.349, 9.691, 22.8], [8.478, 7.481, 20.031], [-0.317, 4.347, 15.302], [4.948, 0.581, 14.97], [0.907, 10.106, 11.957], [4.991, 6.641, 14.909], [8.924, 3.094, 15.002], [9.073, 8.857, 15.703], [6.559, 9.037, 17.437], [4.118, 7.548, 13.804], [3.546, 3.479, 13.895], [6.762, 10.215, 12.359], [3.106, 1.451, 17.7], [8.205, 1.708, 16.75], [-0.57, 2.702, 18.132], [-0.01, 9.101, 17.348], [6.883, 3.434, 17.712], [3.745, 6.307, 16.233], [8.28, 9.427, 13.741], [5.208, 5.065, 14.17], [4.783, 9.954, 19.027], [10.114, 5.475, 14.072], [5.078, 1.964, 12.956], [8.927, 7.679, 18.089], [7.5, 2.122, 13.065]]}, "run_times": ["melt and quench of 2 cells with the learned potential PET-MAD, 64 runs (167 atoms): 3,238 to 5,527 s each on 4 vCPUs (AMD EPYC, Intel Xeon).", "r²SCAN relaxation, 128 runs (167 atoms): 131 to 953 s each on 16 vCPUs (AMD EPYC, Intel Xeon).", "HSE06 single point, 4 runs (167 atoms): 482 to 805 s each on 16 vCPUs (AMD EPYC, Intel Xeon)."]}